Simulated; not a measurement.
{"formula": "Ti5WC5", "space_group": "C2/m", "property": "electric field gradients and quadrupole couplings", "method": {"name": "r²SCAN", "program": "dft", "known_error": "In our tests on 74 crystals, 83 quadrupole couplings of various elements lay typically 10% from the measured ones, and within 25% four times in five, though small ones can be far off."}, "notes": ["The gradients are for atoms at rest. Vzz is the tensor's principal value of largest size. A coupling is the size of eQVzz/h, for the isotope's tabulated quadrupole moment Q (Stone, IAEA, INDC(NDS)-0833, 2021). A site's number counts its element's sites in the structure's order.", "Spin–orbit coupling is left out, which can move the gradients at and beside W. In our tests it moved some heavy elements' by next to nothing, and Bi's in Bi₂Se₃ by over half.", "We haven't compared a gradient at W with measurement, so the known error doesn't cover it."], "caution": "Some of these results are doubtful; see the notes after them.", "structure": {"cell": {"a": 9.675, "b": 4.313, "c": 6.113, "beta": 108.5}, "sites": [["Ti", "2a", 0, 0, 0], ["Ti", "4i", 0.3202, 0, 0.1687], ["Ti", "4i", 0.3293, 0, 0.6536], ["W", "2c", 0, 0, 0.5], ["C", "2d", 0, 0.5, 0.5], ["C", "4i", 0.1661, 0, 0.8353], ["C", "4i", 0.1672, 0, 0.3326]], "relaxed_in": "r²SCAN", "starting_structure": "a calculated one from the Alexandria database"}, "values": {"sites": {"Ti1": {"Vzz_1e21_V_per_m2": 9.2, "asymmetry": 0.29, "Vzz_axis": "along b", "isotope": "49Ti", "quadrupole_coupling_size_MHz": 55.0, "highest_NQR_line_MHz": 11.7}, "Ti2": {"Vzz_1e21_V_per_m2": 2.08, "asymmetry": 0.15, "Vzz_axis": "towards a neighbouring C", "isotope": "49Ti", "quadrupole_coupling_size_MHz": 12.4, "highest_NQR_line_MHz": 2.66}, "Ti3": {"Vzz_1e21_V_per_m2": 2.98, "asymmetry": 0.17, "Vzz_axis": "at 12° to its shortest bond (to C)", "isotope": "49Ti", "quadrupole_coupling_size_MHz": 17.8, "highest_NQR_line_MHz": 3.8}, "W": {"Vzz_1e21_V_per_m2": -6.07, "asymmetry": 0.89}, "C1": {"Vzz_1e21_V_per_m2": 0.4, "asymmetry": 0.44}, "C2": {"Vzz_1e21_V_per_m2": -0.19, "asymmetry": 0.97}, "C3": {"Vzz_1e21_V_per_m2": 0.4, "asymmetry": 0.41}}}, "ground_state": {"method": "r²SCAN", "program": "dft", "energy_above_hull_meV_per_atom": 73, "magnetic_order": "none"}, "notes_on_the_results": {"notes": ["At W, C1, C2 and C3, a coarser mesh of k-points may change the gradient by up to a quarter, or by 0.04 × 10²¹ V/m² where it is small.", "Where the asymmetry is near 1, Vzz's sign and axis say little."]}, "run_times": {"this_property": ["r²SCAN single point with electric field gradients, 2 runs (11 atoms): 11 s (800 k-points) and 18 s (1,617 k-points) on 16 vCPUs (AMD EPYC)."]}}